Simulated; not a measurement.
{"property": "segregation of a dopant, solute or vacancy to a planar fault", "host": "Rh", "host_structure": "fcc", "fault": "coherent twin boundary on (1 1 1)", "guest": "Mn on a site of Rh", "series": ["Guests on sites of Rh at the coherent twin boundary on (1 1 1) in fcc Rh"], "definition": "A segregation energy is that of the cell with the guest at a site, less that with it at the reference, 8.8 Å from the fault's middle. A negative one means that the fault binds the guest.", "method": "r²SCAN, with plane waves and PAW, in a fixed periodic cell of 192 sites, in which the faults lie 18 Å apart and the guest 9.3 Å from its images. The learned potential PET-MAD, which knows no charge, relaxed 15 starts, with the guest or its neighbours pushed off each site. r²SCAN relaxed every atom, from each ideal site, keeping each start's symmetry. The plane waves faded out smoothly about a cutoff of 480 eV, with Gaussian smearing of 0.2 eV, and energies are taken to zero width. It was relaxed on 4×4×1 k-points, and its energy is on 7×7×2. The DFT code's search for lower electronic states ran on each final structure, on the coarser mesh, and included magnetic ones. PBEsol and RPBE repeated the main sites as single points on r²SCAN's structures, at 360 and 360 eV. The structures were scaled by 0.995 for PBEsol and 1.014 for RPBE, which brings the pure host to that functional's own volume. There is no spin–orbit coupling, and no vibration or temperature. Neighbours are listed out to 3.28 Å, or to 1.22 times the nearest one's distance if that is more.", "known_errors": "No segregation energy has been checked directly. The changes that they imply in an intrinsic fault's energy missed their check against four measured alloys of Cu and Ag, with 5 to 10% of solute: all fell, as measured, but the median error was 75% (8 mJ/m²), and the three of Cu fell too far. Wider or longer cells, or denser k-meshes, moved the energies of ten substitutional solutes in nonmagnetic elemental metals by 0.005 eV (5%) on average, and at most by 0.02. Larger cells weren't tried in compounds. A search with three times the starts and no symmetry changed one of 13 cases drawn at random, none of them an interstitial, by over 0.01 eV. That was Ni in TiN, by 0.06, which can leave its site in several directions. A metal's expansion is an estimate, corrected by the finer mesh's stress and a guessed stiffness, and can differ by 0.05 Å from its relaxed structure's.", "doubts": ["Some of these results are doubtful; see the notes after them."], "segregation_energy_on_the_site_nearest_the_fault's_middle_eV": {"r2SCAN": -0.048, "PBEsol": -0.031, "RPBE": -0.032}, "agreement": "The methods agree on the sign. They span 0.017, or 46% of their mean size.", "lowest_site_near_the_fault": {"height_ang": -2.2, "segregation_energy_eV": {"r2SCAN": -0.066, "PBEsol": -0.054, "RPBE": -0.051}}, "sites": [{"height_ang": 0.0, "segregation_energy_eV": {"r2SCAN": -0.048, "PBEsol": -0.031, "RPBE": -0.032}, "r2SCAN": {"without_the_guest": {"stacking": "hexagonal", "neighbours_ang": "6 Rh at 2.688, 6 Rh at 2.693", "bader_charge_e": -0.01}, "neighbours_ang": "12 Rh at 2.686", "move_off_the_site_ang": 0.0, "bader_charge_e": 0.89, "moment_muB": 3.66, "segregation_on_the_coarser_mesh_eV": -0.051}}, {"height_ang": -2.2, "segregation_energy_eV": {"r2SCAN": -0.066, "PBEsol": -0.054, "RPBE": -0.051}, "r2SCAN": {"without_the_guest": {"stacking": "cubic", "neighbours_ang": "3 Rh at 2.682, 6 Rh at 2.688, 3 Rh at 2.693", "bader_charge_e": 0.01}, "neighbours_ang": "6 Rh at 2.678, 3 Rh at 2.684, 3 Rh at 2.690", "move_off_the_site_ang": 0.01, "bader_charge_e": 0.9, "moment_muB": 3.63, "segregation_on_the_coarser_mesh_eV": -0.077}}, {"height_ang": -4.39, "segregation_energy_eV": {"r2SCAN": 0.008}, "r2SCAN": {"without_the_guest": {"stacking": "cubic", "neighbours_ang": "3 Rh at 2.682, 9 Rh at 2.688", "bader_charge_e": 0.0}, "neighbours_ang": "9 Rh at 2.680, 3 Rh at 2.686", "move_off_the_site_ang": 0.0, "bader_charge_e": 0.9, "moment_muB": 3.61, "segregation_on_the_coarser_mesh_eV": 0.005}}, {"height_ang": -6.58, "segregation_energy_eV": {"r2SCAN": 0.009}, "r2SCAN": {"without_the_guest": {"stacking": "cubic", "neighbours_ang": "12 Rh at 2.688", "bader_charge_e": 0.0}, "neighbours_ang": "6 Rh at 2.679, 6 Rh at 2.688", "move_off_the_site_ang": 0.0, "bader_charge_e": 0.9, "moment_muB": 3.63, "segregation_on_the_coarser_mesh_eV": 0.004}}, {"height_ang": -8.78, "role": "the reference", "stands_at_eV": 0.0, "r2SCAN": {"without_the_guest": {"stacking": "cubic", "neighbours_ang": "12 Rh at 2.688", "bader_charge_e": 0.0}, "neighbours_ang": "6 Rh at 2.679, 6 Rh at 2.688", "move_off_the_site_ang": 0.0, "bader_charge_e": 0.9, "moment_muB": 3.63}}], "change_in_the_fault's_energy_for_each_percent_of_those_sites_mJ_per_m2": {"about": "It's an estimate for dilute guests spread at random, with no segregation. One part sums the energies on the 5 atomic planes of Rh nearest the fault, and is uncertain by about 1.2, from the reference alone. The other is from the fault's own stress, as each per cent changes the lattice by +0%, taken as alike along all axes.", "r2SCAN": -4.2, "its_parts": {"from_the_sites": -4.2, "from_the_lattice": 0.0}}, "relaxation_volume_at_the_reference_from_the_cell's_pressure_r2SCAN_ang3": 0.0, "clean_fault_r2SCAN": {"energy_mJ_per_m2": 118, "expansion_along_the_normal_ang": 0.0, "volume_for_each_site_ang3": 13.73}, "perfect_crystal_r2SCAN": {"space_group": "Fm-3m (225)", "unstrained_cell_to_which_the_indices_refer": {"a_ang": 3.801, "b_ang": 3.801, "c_ang": 3.801, "alpha": 90.0, "beta": 90.0, "gamma": 90.0}, "bulk_modulus_at_fixed_shape_and_sites_GPa": 281}, "structures_r2SCAN": {"about": "The atoms are those nearest the guest, in Å from it, with z along the fault's normal.", "cell_ang": [[8.063, -4.655, 0.0], [0.0, 9.311, 0.0], [0.0, 0.0, 35.118]], "at_a_height_of_0.0_ang": ["Mn 0.000 0.000 0.000", "Rh 1.339 2.326 0.000", "Rh 2.684 -0.004 0.000", "Rh -1.345 -2.322 0.000", "Rh 1.345 -2.322 0.000", "Rh -2.684 -0.004 0.000", "Rh -1.339 2.326 0.000", "Rh -1.342 0.775 -2.195", "Rh -1.342 0.775 2.195", "Rh 0.000 -1.550 -2.195", "Rh 0.000 -1.550 2.195", "Rh 1.342 0.775 -2.195", "Rh 1.342 0.775 2.195", "Rh -2.683 -1.549 -2.197", "Rh -2.683 -1.549 2.197", "Rh 2.683 -1.549 -2.197", "Rh 2.683 -1.549 2.197", "Rh 0.000 3.098 -2.197", "Rh 0.000 3.098 2.197", "Rh -1.343 -0.775 -4.385", "Rh -1.343 -0.775 4.385", "Rh 0.000 1.551 -4.385", "Rh 0.000 1.551 4.385", "Rh 1.343 -0.775 -4.385", "Rh 1.343 -0.775 4.385", "Rh -4.031 -2.327 0.000", "Rh 0.000 4.655 0.000", "Rh 4.031 -2.327 0.000", "Rh 4.030 0.778 -2.199", "Rh 4.030 0.778 2.199"], "at_the_reference": ["Mn 0.000 0.000 0.000", "Rh 1.340 2.320 0.000", "Rh 2.679 0.000 0.000", "Rh -1.340 -2.320 0.000", "Rh 1.340 -2.320 0.000", "Rh -2.679 0.000 0.000", "Rh -1.340 2.320 0.000", "Rh 1.343 0.775 -2.195", "Rh -1.343 -0.775 2.195", "Rh 1.343 -0.775 2.195", "Rh 0.000 -1.550 -2.195", "Rh 0.000 1.550 2.195", "Rh -1.343 0.775 -2.195", "Rh 2.683 1.549 2.190", "Rh -2.683 -1.549 -2.190", "Rh 0.000 -3.098 2.190", "Rh 2.683 -1.549 -2.190", "Rh -2.683 1.549 2.190", "Rh 0.000 3.098 -2.190", "Rh 4.032 2.328 0.000", "Rh 0.000 4.655 0.000", "Rh 4.032 -2.328 0.000", "Rh -4.032 -0.779 2.194", "Rh 2.690 3.102 -2.194", "Rh -2.690 -3.102 2.194", "Rh 4.032 0.779 -2.194", "Rh -1.341 -3.881 -2.194", "Rh 2.690 -3.102 2.194", "Rh 1.341 -3.881 -2.194", "Rh 4.032 -0.779 2.194"]}, "notes_on_the_results": {"doubts": ["In PBEsol the largest moments at the main sites are 2.81, 2.87 and 2.82 μB, unlike r²SCAN's, so its energies are of another magnetic state."]}, "run_times": ["r²SCAN relaxation of the perfect crystal, in the DFT code (1 atoms): 13 s on 8 vCPUs (AMD EPYC).", "r²SCAN relaxation of a fault, with single points of it and of the perfect crystal, in the DFT code (16 atoms): 461 s on 16 vCPUs (AMD EPYC).", "a search of a guest's sites and forms on the learned potential PET-MAD (192 atoms): 62 s on 16 vCPUs (Intel Xeon).", "r²SCAN runs of the wide cell without a guest, in the DFT code, 2 runs (192 atoms): 165 to 958 s each on 16 vCPUs (AMD EPYC, Intel Xeon).", "r²SCAN relaxation and single point of a guest at one site, in the DFT code, 4 runs (192 atoms): 1,852 to 2,227 s each on 32 vCPUs (AMD EPYC, Intel Xeon).", "r²SCAN relaxation and single point of a guest at one site, in the DFT code (192 atoms): 5,434 s on 16 vCPUs (Intel Xeon).", "PBEsol search for the perfect crystal's volume, in the DFT code (1 atoms): 7 s on 8 vCPUs (AMD EPYC).", "PBEsol single points on r²SCAN's structures, in the DFT code, 3 runs (192 atoms): 677 to 2,329 s each on 16 vCPUs (AMD EPYC, Intel Xeon).", "RPBE search for the perfect crystal's volume, in the DFT code (1 atoms): 8 s on 8 vCPUs (AMD EPYC).", "RPBE single points on r²SCAN's structures, in the DFT code, 3 runs (192 atoms): 817 to 3,691 s each on 16 vCPUs (AMD EPYC, Intel Xeon)."]}